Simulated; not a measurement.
{"fragment": "Si2Cl6", "formula": "Si2Cl6", "covered_by": "C6H6*, 3 in the cell, or 1.8 a nm²", "abbreviations": {"C6H6": "benzene, C6H6"}, "face": "tetragonal MoSi₂(112)", "about": "Part of a network of reactions for the thermal atomic layer deposition of MoSi2 on itself. The slab was cut from the crystal at rev-vdW-DF2's lattice (a = 3.215, c = 7.867 Å), and is 8.3 Å thick, with its lowest 57% of atoms held and Si outermost. In rev-vdW-DF2 it had the lowest surface energy of 19 endings of 9 low-index faces that aren't polar, each in its smallest cell, at chemical potentials midway between those of the film's equilibria with its two neighbouring solids. In rev-vdW-DF2's tests of this slab with Cl, CO and an adatom, a finer k-mesh than the energies' moved an energy of adsorption by up to 0.02 eV (1.8%), a wider cell (where the site was the same) by 0.03 eV (2.3%), and more held layers by 0.09 eV (7.4%), where the percentages are of those energies' mean size. Its outer atoms shift off their symmetric places, in patterns that lie within 0.02 eV a cell of one another. The film is taken to be this form of the crystal, though it may grow in another, or be amorphous.", "method": "Plane-wave PAW DFT in our DFT code. rev-vdW-DF2 made the structures and vibrations, from starts that learned potentials proposed, and r²SCAN+rVV10, optB88-vdW and RPBE are single points on those structures. optB88-vdW is close kin to rev-vdW-DF2, so their agreement shows little. RPBE has no dispersion, so it binds large fragments too weakly, to the slab and to each other. A star marks what is adsorbed. Energies are electronic, with no zero-point energy unless they say so. PET-MAD ran with D3 dispersion. The slab is Mo32Si80, with its lowest 64 atoms held, in a cell of 1.65 nm² by 27.5 Å, with a dipole correction. Its k-mesh is 2×2 shifted for structures and 2×2 shifted for energies, which are extrapolated from a Gaussian smearing of 0.2 eV. Each energy had a search for lower electronic states. rev-vdW-DF2's also tested for a magnet, and the other methods have spin only where it found one. In a bond or a structure the slab's atoms are marked (s) and the layer's (l), and z is from the slab's highest atom under the layer alone. Atoms count as bonded within 1.22 times the sum of their covalent radii plus 0.1 Å, and hollows of different stacking aren't told apart. Wavenumbers are with the slab held still, so by the reduced mass the stretch of a bond to one of its atoms is too low, by up to about half where that atom is much the lighter. The layer is held still too, so the stretch of a heavy atom's bond to one of its light atoms can be several times too low. The layer's copies are spectators, and whatever the equation names is added to them. Every structure has that same count, which stay whole on the slab but are arranged anew, and its energy is taken against the layer alone, as its own search arranged it, which needn't be the lowest way. What is added can squeeze the spectators into the rest of a small cell, which can cost more than on a wide face at this coverage. Only a metal atom that is added, bare or in a complex, may bond to spectators, and not if one of its ligands is their like. Any other bond to one counts as another species, and so as another step. Whether such a layer would form, or last at a process's temperature, isn't tested here.", "the_layer_alone_in_rev-vdW-DF2": {"copies_by_their_bonds": {"C to 1 Si (×2)": 3}}, "known_errors": ["Against 9 binding energies of H, O and small molecules on Ru, Rh and Ir, derived from measurements, the mean absolute error was 0.33 eV (29% of the mean size) in rev-vdW-DF2, 0.49 (43%) in r²SCAN+rVV10, 0.33 (29%) in optB88-vdW and 0.29 (25%) in RPBE. In rev-vdW-DF2, all of them were too strong. RPBE's error is mostly that of NH₃ and two alkanes, which it binds too weakly or not at all. In rev-vdW-DF2, 7 differences between them of over 0.2 eV (0.61 on average) were 25% off, and 100% had the right sign. So rev-vdW-DF2 missed our pass mark (0.2 eV and 25%, with differences under 50% off and 85% right in sign). Trends between faces are barely tested. No measured case had a halogen, a precursor or a large ligand, or was on Mo or a compound.", "That check is of clean faces. Among spectators only two values were checked, water's binding among O on Ru and CO's barrier to burning among O on Rh (with 0.44 of a layer, against the measured 0.5), and the mean absolute error was 0.18 eV (20% of the mean size) in rev-vdW-DF2, 0.33 (37%) in r²SCAN+rVV10, 0.18 (21%) in optB88-vdW and 0.27 (30%) in RPBE. These are too few for a pass.", "A lower arrangement may exist. A fragment that is no step's reactant has seldom had such a start.", "Of 161 random states and tops on covered faces, a search twice as long from another seed found one lower by over 0.1 eV for 29 (18%), by 1.12 eV at most, and only a higher one for 25. It found one for 1 of the 2 that had none.", "In 14 random cases with no spin in the narrower cells, VASP's r²SCAN+rVV10 gave the saddles' heights over their two ends within 0.008 eV of this program's on average (1.0% of their mean size), and 0.04 eV at worst."], "search": "The learned potential PET-MAD relaxed 112 starts, and then 64 changes to the lowest. The starts brought the free molecule down onto the layer or into a hole in it, or took its poses from the clean face, so a lower form may lie behind a barrier. Some were set aside, as a spectator rose out of contact with the slab (38 starts). Another learned potential relaxed the lowest again. DFT relaxed 4 of the proposed structures.", "reaction": "Si2Cl6(g) → Si2Cl6*", "its_energy_eV": {"covered": {"rev-vdW-DF2": -0.74, "r²SCAN+rVV10": -0.74, "optB88-vdW": -0.98, "RPBE": 0.44, "range": "1.42 eV, 196% of their mean size (0.24 eV without RPBE)", "signs": "differ, but only by RPBE's"}, "clean": {"rev-vdW-DF2": -0.58, "r²SCAN+rVV10": -0.6, "optB88-vdW": -0.73, "RPBE": 0.38}}, "rise_from_the_clean_face_eV": {"rev-vdW-DF2": -0.16, "r²SCAN+rVV10": -0.14, "optB88-vdW": -0.24, "RPBE": 0.06, "range": "0.30 eV, 200% of their mean size (0.10 eV without RPBE)", "signs": "differ, but only by RPBE's"}, "in_rev-vdW-DF2": {"bonded": "it lies clear of the slab", "bonded_on_the_clean_face": "no bond to the slab", "bonds_to_the_slab_Å": "none, and the nearest contact is 3.56 Å", "own_bonds_Å": {"Cl1–Si2": 2.05, "Si2–Cl3": 2.06, "Si2–Cl4": 2.05, "Si2–Si5": 2.34, "Si5–Cl6": 2.05, "Si5–Cl7": 2.04, "Si5–Cl8": 2.05}, "bader_charge_e": -0.04, "bader_charges_e": {"Cl1": -0.73, "Si2": 2.15, "Cl3": -0.72, "Cl4": -0.71, "Si5": 2.14, "Cl6": -0.72, "Cl7": -0.71, "Cl8": -0.73}, "work_function_eV": {"the_layer_alone": 4.27, "with_it": 4.21}, "wavenumbers_cm-1": "7 21 24 30 32 37 44 64 75 117 118 126 163 165 196 197 226 330 429 556 562 570 578 595", "to_the_nearest_spectators_Å": ["Cl3–H(l) 2.83", "Cl3–H(l) 2.86", "Cl3–H(l) 3.98"], "structure_Å": "Cl1 0.00 0.00 2.62; Si2 0.37 1.32 4.14; Cl3 -0.53 3.13 3.75; Cl4 -0.38 0.57 5.90; Si5 2.68 1.62 4.30; Cl6 3.56 -0.24 4.19; Cl7 3.19 2.52 6.06; Cl8 3.32 2.78 2.73; H(l) -2.49 1.74 2.25; H(l) 0.96 5.12 2.33; H(l) -3.16 5.84 2.51"}, "notes": ["Some of the clean face's values are from a cell of another width."], "run_times": ["a search for a fragment's layers with the learned potential PET-MAD (172 atoms): 1,796 s on 16 vCPUs (AMD EPYC).", "anneals by molecular dynamics, and relaxations with a learned potential, and not DFT (148 atoms): 67 s on one shared H100.", "relaxations with a learned potential, and not DFT, 2 runs (148 to 156 atoms): 2 to 3 s each on one shared H100.", "rev-vdW-DF2 relaxation of a slab in our DFT code, 8 runs (148 to 156 atoms): 180 to 809 s each on 16 vCPUs (AMD EPYC, Intel Xeon).", "rev-vdW-DF2 single point on a slab in our DFT code, with a search for lower electronic states, 4 runs (148 to 156 atoms): 74 to 899 s each on 16 vCPUs (AMD EPYC, Intel Xeon).", "a search for a fragment's poses with the learned potential PET-MAD (120 atoms): 994 s on 16 vCPUs (Intel Xeon).", "a search for a fragment's poses among spectators with the learned potential PET-MAD (156 atoms): 917 s on 16 vCPUs (AMD EPYC).", "r²SCAN+rVV10 single point on a slab in our DFT code, with a search for lower electronic states, 2 runs (148 to 156 atoms): 122 to 557 s each on 16 vCPUs (AMD EPYC, Intel Xeon).", "optB88-vdW single point on a slab in our DFT code, with a search for lower electronic states, 2 runs (148 to 156 atoms): 43 to 165 s each on 16 vCPUs (AMD EPYC, Intel Xeon).", "RPBE single point on a slab in our DFT code, with a search for lower electronic states, 2 runs (148 to 156 atoms): 35 to 77 s each on 16 vCPUs (AMD EPYC, Intel Xeon).", "rev-vdW-DF2 force constants of an adsorbate by finite differences in our DFT code, 2 runs (156 atoms): 443 to 479 s each on 16 vCPUs (AMD EPYC)."]}